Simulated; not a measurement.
{"material": "amorphous Ge₄₆Sb₁₉As₅Te₃₀", "nominal_atomic_percent": {"As": 5.0, "Ge": 46.0, "Sb": 19.0, "Te": 30.0}, "how_its_cells_were_made": "A learned potential (a NEP) cooled 6 melts of about 100 atoms (starting temperature 1200 K) at 0.7 K/ps, under 0.3 GPa, and another, PET-MAD, annealed them. VASP, in r²SCAN+rVV10 without spin, then relaxed each glass's atoms and volume at 0 K. The melts were cooled under a load, which was chosen to bring six trial glasses near their measured densities. So fast a quench leaves more disorder than a real glass has, and the composition may really crystallise or unmix.", "cell": "Number 1 of 6. One cell's values scatter about the glass's.", "atoms_in_the_cell": {"As": 5, "Ge": 46, "Sb": 19, "Te": 30}, "structure": {"method": "A learned potential's quench, last relaxed in r²SCAN+rVV10 by our DFT code.", "cubic_cell_side_angstrom": 14.361, "positions_angstrom": {"As": [[13.03, 8.43, 0.77], [2.32, 13.66, 11.52], [3.23, 5.99, 6.41], [6.29, 1.58, 4.93], [4.13, 3.05, 11.49]], "Ge": [[6.8, 10.04, 5.24], [10.53, 14.26, 7.37], [7.48, 6.85, 11.73], [5.48, 3.38, 13.5], [8.25, 5.91, 13.95], [12.17, 7.16, 2.78], [5.65, 2.34, 7.2], [4.37, 10.08, 7.98], [0.74, 10.62, 6.25], [8.85, 3.68, 9.23], [3.58, 0.88, 7.52], [13.98, 5.5, 3.03], [2.4, 4.45, 0.7], [1.25, 8.16, 0.46], [2.57, 8.72, 8.96], [12.17, 8.78, 4.61], [3.17, 11.17, 6.08], [7.36, 12.38, 8.24], [6.55, 8.97, 7.5], [11.08, 11.02, 4.55], [3.84, 7.36, 12.81], [5.18, 11.96, 9.29], [5.02, 2.99, 3.37], [13.12, 12.0, 5.64], [3.94, 14.05, 9.67], [5.45, 4.88, 6.69], [11.63, 12.08, 2.35], [8.51, 6.11, 9.6], [5.53, 1.93, 1.16], [13.33, 10.92, 0.99], [9.7, 10.7, 10.62], [1.89, 3.97, 5.91], [13.08, 0.94, 13.17], [3.93, 12.83, 13.29], [10.83, 6.86, 10.27], [11.59, 2.42, 2.3], [8.75, 14.19, 9.03], [12.63, 0.08, 2.5], [2.51, 10.71, 14.25], [5.54, 1.17, 10.77], [12.44, 13.58, 11.51], [11.13, 8.42, 13.54], [7.17, 6.58, 7.54], [5.58, 13.64, 4.67], [7.35, 12.44, 5.79], [7.25, 1.81, 9.11]], "Sb": [[11.92, 9.3, 11.11], [12.23, 1.86, 8.14], [0.19, 9.87, 8.75], [7.81, 9.53, 12.05], [8.91, 10.23, 8.09], [11.95, 12.1, 8.04], [9.62, 13.72, 4.89], [8.73, 1.97, 3.91], [7.84, 0.64, 1.44], [5.2, 10.88, 11.73], [6.07, 12.83, 2.21], [8.91, 6.27, 5.4], [3.0, 13.73, 5.33], [8.85, 9.3, 0.43], [2.33, 1.63, 12.84], [9.71, 13.3, 11.41], [2.25, 6.08, 8.87], [13.82, 13.93, 9.24], [14.1, 7.09, 7.72]], "Te": [[1.46, 6.14, 12.97], [13.72, 4.49, 5.44], [3.75, 14.36, 1.43], [9.69, 3.62, 6.75], [13.67, 3.75, 1.17], [0.03, 2.75, 11.71], [10.24, 5.62, 2.37], [13.59, 11.4, 12.67], [5.18, 6.51, 10.65], [13.74, 0.09, 4.93], [2.59, 9.49, 11.45], [0.21, 14.22, 0.64], [1.31, 11.2, 2.22], [8.32, 8.68, 3.66], [10.83, 2.51, 10.54], [2.46, 2.66, 3.7], [11.1, 7.55, 6.7], [0.42, 8.47, 4.83], [10.82, 5.87, 12.87], [5.01, 5.55, 0.43], [1.58, 2.46, 8.05], [2.05, 6.44, 2.53], [4.5, 9.01, 0.51], [5.99, 5.28, 4.11], [10.83, 1.66, 14.21], [6.43, 13.93, 12.64], [12.92, 5.42, 9.65], [7.97, 3.43, 12.91], [9.66, 12.06, 0.57], [4.39, 9.94, 4.09]]}}, "density": {"method": "The volume that VASP's r²SCAN+rVV10 gave after the learned potential's quench.", "known_error": "It was about 4% under the measured density in 32 chalcogenide glasses and films.", "g_per_cm3": 5.53}, "thermal_conductivity": {"method": "Calculated by the harmonic theory of Allen and Feldman, in r²SCAN+rVV10 without spin, by our plane-wave PAW DFT code. That relaxed the cell's atoms again at its volume, to 0.003 eV/Å, and found its force constants by perturbation theory, at 300 eV and Γ. They were interpolated to 4×4×4 wavevectors. The long-ranged forces of the Born charges are left out in this cell, where the filled and empty levels at that k-point, which may be a defect's, lie within 0.5 eV, and the levels there are smeared by 0.05 eV. A mode's diffusivity sums its couplings to the others by the heat flux, and we gave that sum's delta function a Gaussian's standard deviation of 0.38 meV, which is four spacings of the lower half of the modes. The modes have Bose–Einstein statistics, and the structure is frozen at every temperature. Anharmonicity, the long free paths of sound waves, any electrons' heat and a film's interfaces are left out.", "known_error": "It usually reads low, and it failed its check on changes. For about 35 chalcogenide glasses and films at room temperature, it gave a median of about 0.75 of the measured value, and 0.6 to 1.15 for eight in ten. Most bulk selenides read about 0.7, as did Ge₂Sb₂Te₅, the best-measured film, while one laboratory's films and two Te-rich glasses mostly read high. It followed the changes among bulk Ge–Ga–Se glasses, but among like tellurides it did worse than assuming none. Other temperatures are unchecked, and many such glasses soften or crystallise below 600 K.", "at_300_k_w_per_m_k": 0.172, "along_x_y_and_z_at_300_k_w_per_m_k": [0.173, 0.179, 0.163], "by_temperature_w_per_m_k": {"100 K": 0.156, "150 K": 0.165, "200 K": 0.169, "250 K": 0.171, "300 K": 0.172, "400 K": 0.173, "500 K": 0.173, "600 K": 0.174}}, "run_times": ["r²SCAN+rVV10 relaxation, perturbation theory and Allen–Feldman sums in our DFT code (100 atoms): 933 s on 16 vCPUs (AMD EPYC)."]}